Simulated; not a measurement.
{"formula": "NaY(IO3)4", "space_group": "Cc", "property": "effective masses", "method": {"name": "r²SCAN+rVV10 without spin–orbit coupling or phonons, as the bare bands' conductivity masses, averaged over each edge's carriers at 300 K", "program": "The DFT code and BoltzTraP2 26.3.1"}, "notes": ["The layers lie in the bc plane.", "A carrier's mass is the harmonic mean over directions.", "The distance to the next band is the least at one k-point, among the states within 0.1 eV of the edge.", "A density-of-states mass gives the effective density of states at 300 K, and can lie under the conductivity mass where a band isn't parabolic.", "Spin–orbit coupling on its heavy atoms can change the masses markedly.", "Values are capped at 50 mₑ. A heavier mass is only rough, and the interpolation's noise can make it far too light.", "Coordinates of k are in the reciprocal axes of the conventional cell.", "The remaining notes are on the crystal's structure and ground state.", "The gap in r²SCAN+rVV10 is typically 20 to 30% too narrow, by our tests."], "caution": "Some of these results are doubtful; see the notes after them.", "values": {"electron_mass_mₑ": 4.3, "electron_masses_by_direction_mₑ": {"along b": 2.0, "at 2° from c": 6.3, "at 2° from the normal to the bc plane": 19}, "electron_mass_within_layers_mₑ": 3.1, "electron_density_of_states_mass_mₑ": 3.5, "effective_density_of_conduction_states_at_300_K_per_cm3": 1.6e+20, "conduction_bottom_at": "Γ", "distance_to_the_next_conduction_band_eV": 0.0, "hole_mass_mₑ": 16, "hole_masses_by_direction_mₑ": {"along c": 7.2, "along b": 24, "along a": "over 50"}, "hole_mass_within_layers_mₑ": 11, "hole_density_of_states_mass_mₑ": 10, "effective_density_of_valence_states_at_300_K_per_cm3": 8.4e+20, "valence_top_at": "near k = (1, 0.33, 0)", "distance_to_the_next_valence_band_eV": 0.0}, "structure": {"cell": {"a": 31.014, "b": 5.516, "c": 12.486, "beta": 91.02}, "sites": [["Na", "4a", 0.0004, 0.231, -0.0031], ["Na", "4a", 0.0747, 0.2767, 0.4049], ["Y", "4a", 0.1635, 0.1905, 0.7986], ["Y", "4a", 0.46, 0.2882, 0.7945], ["I", "4a", 0.0445, 0.2538, 0.752], ["I", "4a", 0.1019, 0.1994, 0.0916], ["I", "4a", 0.1828, 0.2967, 0.5063], ["I", "4a", 0.242, 0.2601, 0.2014], ["I", "4a", 0.2807, 0.1792, 0.9304], ["I", "4a", 0.3436, 0.3093, 0.6593], ["I", "4a", 0.3823, 0.2465, 0.3856], ["I", "4a", 0.439, 0.1941, 0.0884], ["O", "4a", 0.0148, 0.4971, 0.8158], ["O", "4a", 0.0228, 0.0138, 0.8377], ["O", "4a", 0.0638, 0.4481, 0.0955], ["O", "4a", 0.0627, 0.0192, 0.5462], ["O", "4a", 0.0936, 0.3273, 0.83], ["O", "4a", 0.1056, 0.1048, 0.2325], ["O", "4a", 0.1463, 0.0906, 0.4331], ["O", "4a", 0.1507, 0.3327, 0.6264], ["O", "4a", 0.1616, 0.4291, 0.9476], ["O", "4a", 0.1963, 0.0579, 0.1715], ["O", "4a", 0.2146, 0.469, 0.2897], ["O", "4a", 0.2303, 0.0541, 0.8748], ["O", "4a", 0.2386, 0.4355, 0.0778], ["O", "4a", 0.2835, 0.0038, 0.5506], ["O", "4a", 0.3056, 0.4714, 0.7419], ["O", "4a", 0.3164, 0.0057, 0.8455], ["O", "4a", 0.3424, 0.5002, 0.5414], ["O", "4a", 0.3848, 0.054, 0.5044], ["O", "4a", 0.3926, 0.4381, 0.7219], ["O", "4a", 0.4076, 0.0387, 0.2921], ["O", "4a", 0.4305, 0.4279, 0.417], ["O", "4a", 0.461, 0.0914, 0.6358], ["O", "4a", 0.4708, 0.1717, 0.9691], ["O", "4a", 0.4749, 0.4021, 0.1635]], "relaxed_in": "r²SCAN+rVV10", "starting_structure": "a measured one from the Crystallography Open Database"}, "ground_state": {"method": "r²SCAN+rVV10", "program": "dft", "energy_above_hull_meV_per_atom": 0, "magnetic_order": "none"}, "notes_on_the_results": {"notes": ["Holes, whose edge lies at a point near k = (1, 0.33, 0): 7.19 mₑ along c, 24.0 along b and 470 along a, with a harmonic mean of 16.4. Within the layers the mass runs from 7.19 mₑ along c to 24.0 along b, with a harmonic mean of 11.1. Their density-of-states mass, with all bands and valleys, is 10.4 mₑ. At the edge's own wavevector, the next band lies 0.09 eV lower. Among the states within 0.1 eV of the edge, that vertical distance falls to zero.", "With spin–orbit coupling the conduction bottom is at a point near k = (0, 0, 0.17), so the electrons' masses may differ from these."], "on_the_method": {"known_error": "We have no test on bands as narrow as its electrons' and holes', whose masses depend strongly on the functional, and whose real carriers often hop as small polarons."}}, "run_times": {"this_property": ["r²SCAN+rVV10 single point with band energies, 6 runs (72 atoms, 10 k-points): from 20 s (bands at 1 k-point) to 11 min (bands at 320 k-points) on 16 vCPUs, summing to 24 min.", "BoltzTraP2, band interpolation and Boltzmann transport (72 atoms, 16 bands, 215 irreducible k-points): 5 s on 4 vCPUs (AMD EPYC).", "Together these used 6.5 vCPU-hours."]}}